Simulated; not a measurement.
{"series": "Exchange of hydroxide, oxide or water for HF, to give M(VI) with 4 × fluoride, at a net charge of −1", "what_changes": "the element M", "about": "These values are gathered from the members' own records, and the series may have further members that aren't given here. A pair of members is compared in the methods that have both. The methods disagree on it if two put it in opposite orders, each by more than any stated margin, and it's otherwise too close to tell if one is within that margin. Signs are counted likewise. A percentage is null where the mean size is within the margin. Agreement between methods doesn't show that they're right.", "quantities": [{"quantity": "log₁₀ K of exchange, with 12 outer waters", "methods_and_checks": ["Single points in def2-TZVPD and SMD water, with any CCSD(T) in a local approximation (DLPNO) and near its basis limit, on B3LYP-D4's structures and vibrations of the lowest forms that a learned potential proposed, at 25 °C. Any CCSD(T) has ωB97M-V's outer waters. All methods share their arrangements, which scatter by about 6 kJ/mol a solute, so small differences between members may be chance. We found too few measured constants of this sort to check it. As a rough guide, this is the check of our binding constants. Against 553 binding constants that were measured, or follow from measured constants, ωB97M-V's values with 12 outer waters were 2.5 powers of ten off on average (50% of their mean size), with a mean error of +1.8.", {"for": ["Cr", "W"], "about": "The local approximation can err more for a metal's oxo ions than for other species. On seven such reactions it was within 0.04 eV of canonical CCSD(T) for four, and off by 1.0, 2.2 and 2.3 powers of ten for the rest, the last being for HMnO₄'s pKa with no outer waters, which it puts at −2.0 against the canonical −4.3 (about 50% off)."}], "members": [{"member": "Cr", "note": "[CrO₂F₃]⁻ + HF ⇌ [CrOF₄(OH)]⁻. Its record lists a doubt.", "ωB97M-V": -22.8, "PBE0-D3(BJ)": -24.5, "r²SCAN-D4": -20.3, "CCSD(T)": -26.0}, {"member": "Te", "note": "[TeOF₃(OH)₂]⁻ + HF ⇌ [TeOF₄(OH)]⁻ + H₂O.", "ωB97M-V": -1.3, "PBE0-D3(BJ)": -1.6, "r²SCAN-D4": -2.6, "CCSD(T)": -1.4}, {"member": "W", "note": "[WO₂F₃(H₂O)]⁻ + HF ⇌ [WOF₄(OH)]⁻ + H₂O.", "ωB97M-V": -2.1, "PBE0-D3(BJ)": -2.2, "r²SCAN-D4": -3.1}]}, {"quantity": "log₁₀ K of exchange, with no outer waters", "methods_and_checks": ["Single points in def2-TZVPD and SMD water, with any CCSD(T) in a local approximation (DLPNO) and near its basis limit, on B3LYP-D4's structures and vibrations of the lowest forms that a learned potential proposed, at 25 °C. Each species' form was chosen by ωB97M-V, allowing for outer waters, and so needn't be its lowest without them, or in another method. We found too few measured constants of this sort to check it. As a rough guide, this is the check of our binding constants. Against 553 binding constants that were measured, or follow from measured constants, ωB97M-V's values with no outer waters were 9.3 powers of ten off on average (185% of their mean size), with a mean error of +9.3.", {"for": ["Cr", "Mo", "W"], "about": "The local approximation can err more for a metal's oxo ions than for other species. On seven such reactions it was within 0.04 eV of canonical CCSD(T) for four, and off by 1.0, 2.2 and 2.3 powers of ten for the rest, the last being for HMnO₄'s pKa with no outer waters, which it puts at −2.0 against the canonical −4.3 (about 50% off)."}], "members": [{"member": "Cr", "note": "[CrO₂F₃]⁻ + HF ⇌ [CrOF₄(OH)]⁻. Its record lists a doubt.", "ωB97M-V": -22.3, "PBE0-D3(BJ)": -21.3, "r²SCAN-D4": -15.6, "LC-ωPBE-D3(BJ)": -23.3, "CCSD(T)": -25.5}, {"member": "Mo", "note": "[MoO₂F₃(H₂O)]⁻ + HF ⇌ [MoOF₄(OH)]⁻ + H₂O.", "ωB97M-V": -4.0, "PBE0-D3(BJ)": -3.6, "r²SCAN-D4": -1.5, "LC-ωPBE-D3(BJ)": -3.4}, {"member": "Te", "note": "[TeOF₃(OH)₂]⁻ + HF ⇌ [TeOF₄(OH)]⁻ + H₂O.", "ωB97M-V": 3.3, "PBE0-D3(BJ)": 3.0, "r²SCAN-D4": 3.8, "LC-ωPBE-D3(BJ)": 3.4, "CCSD(T)": 3.2}, {"member": "W", "note": "[WO₂F₃(H₂O)]⁻ + HF ⇌ [WOF₄(OH)]⁻ + H₂O.", "ωB97M-V": 3.0, "PBE0-D3(BJ)": 2.9, "r²SCAN-D4": 4.1, "LC-ωPBE-D3(BJ)": 3.7}]}, {"quantity": "the product's shortest bond from the centre to that ligand, in Å", "methods_and_checks": ["B3LYP-D4 in C-PCM water, with no outer waters. Each species' form was chosen by ωB97M-V, allowing for outer waters, and so needn't be its lowest without them, or in another method."], "members": [{"member": "Cr", "note": "In [CrOF₄(OH)]⁻.", "B3LYP-D4": 1.814}, {"member": "Mo", "note": "In [MoOF₄(OH)]⁻.", "B3LYP-D4": 1.907}, {"member": "Te", "note": "In [TeOF₄(OH)]⁻.", "B3LYP-D4": 1.943}, {"member": "W", "note": "In [WOF₄(OH)]⁻.", "B3LYP-D4": 1.914}]}]}